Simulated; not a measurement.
{"formula": "Ba2CaCoV2F14", "space_group": "C2/c", "property": "orbital make-up of the electronic states", "method": {"name": "r²SCAN+U (U = 2.3 eV on Co and 1 eV on V), with Löwdin's projections of the states", "program": "our DFT code", "known_error": "In our tests on eleven compounds of Cr to Ni, VASP's U, which acts on other orbitals than our DFT code's, gave the d states 1 to 9 points more of the valence edge, in one made the lowest empty state another band's, and moved the d states' centre up by up to 0.4 eV and the anion's p down by up to 0.6 in the five where those were compared, while another choice of orbitals often changes a share by 10 to 60% of itself."}, "notes": ["Our DFT code projects the states on free atoms' orbitals, made orthogonal by Löwdin's method, and our own script averages over energy, so counts and shares are approximate.", "A shell's centre is the mean energy of the middle 80% of its filled states, over all its element's atoms, and its marks are the means around their 10% and 90% points. Its count includes its share of the bonds, so a formally empty shell has one too.", "What a shell has below the lowest energy that is counted, as in the 2s bands of N, O and F, is left out, so its count can be short.", "Energies are from the valence-band top, and states are counted down to −12 eV, or −17 for Ba 5p. A shell may have gaps between its marks, so its centre is a mean and needn't be a level. Weight in a distant band can pull a mark far out, and the centre too.", "The U lowers the filled states of the shell that it acts on and raises the empty ones, so these figures depend on its size.", "The shares of the highest filled and the lowest empty state are means over any states that are degenerate with them. Those within 0.3 eV can differ, since a flatter band nearby can outweigh that state.", "The rest of the states lies in shells that aren't named, such as most elements' outer s, or in no orbital, as between the atoms. Most metals' empty p shells aren't projected on, so their neighbours' counts and shares take in part of that weight.", "The empty d shells of Ba and Ca are projected on for the shares, and not for the counts.", "The d shells of Ba and Ca are wide enough to take in part of the neighbours' states, so their weight in the filled states can be too high.", "These states are calculated without spin–orbit coupling, which would split Ba 5p.", "The remaining notes are on the crystal's structure and ground state.", "In our tests on five chlorides and bromides, the gap in r²SCAN with a U was up to 1.5 eV too narrow. We have tested no fluoride, whose gap may be several eV too narrow.", "r²SCAN+U can choose the wrong magnetic order, or give one to a crystal that really has none."], "caution": "The crystal's structure or ground state is in some doubt; see the notes after the results.", "structure": {"cell": {"a": 13.726, "b": 5.357, "c": 14.858, "beta": 91.6}, "sites": [["Ba", "8f", 0.1916, 0.4565, 0.1198], ["Ca", "4e", 0, 0.943, 0.25], ["Co", "4a", 0, 0, 0], ["V", "8f", 0.1187, 0.4983, 0.3764], ["F", "8f", 0.0108, 0.41, 0.6579], ["F", "8f", 0.0567, 0.0874, 0.1206], ["F", "8f", 0.0838, 0.308, 0.4858], ["F", "8f", 0.1238, 0.2046, 0.9529], ["F", "8f", 0.1264, 0.2185, 0.2976], ["F", "8f", 0.1613, 0.2827, 0.7758], ["F", "8f", 0.2498, 0.45, 0.4165]], "relaxed_in": "r²SCAN+U (U = 2.3 eV on Co and 1 eV on V)", "starting_structure": "a calculated one from the Materials Project"}, "values": {"filled_shells": {"Ba 5p": {"electrons_per_atom": 6.0, "centre_eV": -11.63, "lower_mark_eV": -11.7, "upper_mark_eV": -10.7}, "Co 3d": {"electrons_per_atom": 7.1, "centre_eV": -2.85, "lower_mark_eV": -6.1, "upper_mark_eV": -0.9}, "V 3d": {"electrons_per_atom": 2.9, "centre_eV": -2.38, "lower_mark_eV": -6.1, "upper_mark_eV": 0.0}, "F 2p": {"electrons_per_atom": 5.7, "centre_eV": -4.69, "lower_mark_eV": -6.1, "upper_mark_eV": -3.5}}, "shares_within_0.3_eV_of_the_valence_band_top_percent": {"V 3d": 81, "F 2p": 17, "Co 3d": 1, "the rest": 1}, "shares_within_0.3_eV_of_the_conduction_band_bottom_percent": {"V 3d": 87, "F 2p": 11, "the rest": 1}, "shares_of_the_highest_filled_state_percent": {"V 3d": 77, "F 2p": 18, "Co 3d": 3, "Ba 5d": 1, "the rest": 1}, "shares_of_the_lowest_empty_state_percent": {"V 3d": 87, "F 2p": 10, "Ba 5d": 1, "the rest": 1}}, "ground_state": {"method": "r²SCAN+U", "program": "our DFT code", "energy_above_hull_meV_per_atom": 0, "magnetic_order": "antiferromagnetic"}, "notes_on_the_results": {"notes": ["The highest energy at which Ba 5p holds most of the states is −11.50 eV, and the next band begins 4.80 eV above that.", "The remaining notes are on the crystal's structure and ground state.", "The electrons with a U may settle in several states, and this is the lowest that a search found in this cell."]}, "run_times": {"this_property": ["Our DFT code, r²SCAN+U single point with density of states, 2 runs (80 atoms, 36 k-points, 192-point k-mesh for the density of states, spin-polarised): 21 to 25 min each on 16 vCPUs (AMD EPYC).", "Of these, the runs added for the analysis of the shells (methods run: r²SCAN+U) used 5.7 vCPU-hours.", "Of these, the runs added for the analysis of the band edges (methods run: r²SCAN+U) used 6.6 vCPU-hours.", "A calculation may also rest on runs that weren't added for it."]}}